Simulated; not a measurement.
{"material": "amorphous SiO₂/largely crystalline HfO₂ with an oxide layer of 75% Pr and 25% P", "family": "dipole layers between amorphous silica and largely crystalline hafnia", "design": {"dopant": "Pr", "codopant": "P", "share": 25}, "added_cations_1e14_per_cm2": {"P": 1.81, "Pr": 5.44}, "method": "Learned potentials made this structure. NEP89 quenched the two films, and PET-MAD relaxed them, and then, with every mass set to 25 u, melted the middle of the stack at 5000 K, held it at 3200 K for 4.5 ps, cooled it to 1400 K in 9 ps and then to 100 K, and relaxed it. r²SCAN in our DFT code at 500 eV (PAW, Γ point, dipole correction) then relaxed it for up to 12 steps, towards 0.12 eV/Å. Atoms tagged 0 stayed where the potentials put them, and those tagged 2 moved as one body. The undoped stacks' and crystalline oxides' values were calculated beforehand in our DFT code, with the same PAW files. A threshold shift is the vacuum step of a blank, which is the same stack with a layer of HfO₂, less this stack's. The learned potential is poor for open 4f shells, so it melted La in place of Pr, and only the DFT relaxation tells the two apart. There Pr is trivalent, with its 4f electrons held in the core, so their levels are left out of the gap. In trials with P alone, no chain of bonds joined the silica to the hafnia in 3 of 16 cells. The shift of such a cell is that of two separate faces with the oxide between them, and not of a bonded gate stack.", "check_against_measurements": "This method missed its check: for six elements, differences between mean shifts were 0.32 V off, where 0.25 was allowed and predicting no change gives 0.44. That supports a large change's direction, and not its size. The other quantities are unchecked. No measured shift was compared for P. No measured shift was compared for Pr.", "limits": "There is no silicon channel, gate metal or fixed charge, and the layer was put at the interface by hand. The potentials have no explicit long-range electrostatics. PET-MAD's energies favour large dipoles more than r²SCAN's do, so it probably exaggerates differences between layers. The slab's free faces can set its gap. The melt's height is fixed by an assumed volume for each oxide, which the added thickness mostly repeats.", "note": "This is one small glass. Its step scatters from glass to glass by 0.6 to 1.2 V, depending on the layer, so only the mean of many is a prediction. A state's shares are as our DFT code divides it among the atoms, and another division would give other shares.", "caution": "Some of these results are doubtful; see the notes after them.", "zero_of_the_shifts": "The blank only adds HfO₂ to HfO₂, which should shift nothing, yet its vacuum step lies 0.26 ± 0.05 V from that of the stack with no layer, for an unknown cause. So the zero of these shifts is unsure by about that much, and those from the blank were mostly more negative than the measured ones.", "threshold_shift_of_all_cells_V": {"mean": -0.484, "standard_error": 0.085, "cells": 127, "mean_from_the_stack_with_no_layer": -0.223}, "r2SCAN": {"vacuum_step_hafnia_less_silica_eV": -0.424, "slab_gap_eV": 4.253, "highest_filled_state_shares": {"O": 0.94, "Si": 0.01, "Hf": 0.03, "Pr": 0.02, "P": 0.0}, "lowest_empty_state_shares": {"O": 0.67, "Si": 0.28, "Hf": 0.01, "Pr": 0.04, "P": 0.0}, "threshold_shift_V": -0.552, "largest_force_left_eV_per_angstrom": 0.464, "dopants": {"P": {"effective_coordination_number": 3.95, "oxygen_bond_angstrom": 1.545, "share_of_its_oxygens_on_Si": 0.25, "share_of_its_oxygens_on_Hf": 0.25}, "Pr": {"effective_coordination_number": 5.25, "oxygen_bond_angstrom": 2.415, "share_of_its_oxygens_on_Si": 0.46, "share_of_its_oxygens_on_Hf": 0.42}}, "Si_O_Si_bridges": 41, "oxygens_on_one_Si": 13, "O_O_bonds": 0}, "structure_from_the_learned_potentials": {"cell_angstrom": [10.5, 10.5, 30.0], "elements": "O O O O O O Si O Si Si Si O O O O O Si Si Si O O O O O O Si Si Si O O O Si O O O O Si O O O O Si O O O O Si Si O O Si Si O O Si O O O O O Si Si Si Si O O O Si O O O Si O O Hf O O Hf O Hf O O O Hf O Hf O O O O Hf O Hf Hf Hf Hf O O O O O O Hf O O O Hf O Hf O O O O Hf O O Hf Hf O O O Hf O O Hf O Hf O O O Hf Hf O O O Hf Hf O O O O Hf O O O O O Pr Pr O O O O O O P P O Pr O O O Pr Pr Pr O", "tags": "1011100110110100010100100110001000010111100100001000111100111110010101012111221222212211122121112112112221111211222212122112211221112212211122211111111111111111111111", "positions_angstrom": [[7.768, 2.569, 10.155], [5.072, 6.774, 6.741], [4.989, 6.701, 10.344], [8.246, 6.307, 14.092], [9.896, 6.322, 12.102], [7.881, 7.636, 6.404], [1.552, 8.604, 6.747], [5.796, 8.987, 10.955], [4.511, 5.228, 9.894], [4.148, 9.952, 6.579], [8.954, 9.928, 17.033], [1.135, 6.524, 10.197], [2.979, 3.093, 6.649], [1.695, 3.263, 12.481], [3.766, 5.393, 8.471], [9.77, 1.144, 8.836], [4.413, 2.364, 6.88], [4.588, 9.88, 11.647], [8.202, 1.289, 9.24], [3.47, 4.526, 10.888], [1.189, 4.68, 8.23], [5.832, 3.13, 6.572], [1.906, 0.039, 13.193], [2.469, 7.542, 7.611], [9.342, 5.638, 5.683], [0.937, 6.725, 11.804], [2.76, 4.416, 12.349], [9.357, 4.074, 6.13], [6.7, 7.83, 8.596], [0.802, 9.751, 7.61], [9.49, 5.061, 9.936], [0.252, 5.694, 9.091], [4.373, 0.968, 6.032], [9.897, 6.681, 8.091], [2.63, 5.498, 6.148], [7.598, 6.96, 10.836], [3.447, 0.871, 9.033], [9.729, 1.096, 12.043], [0.227, 9.901, 10.242], [5.922, 4.377, 9.934], [2.018, 5.86, 12.63], [7.42, 2.819, 6.852], [1.883, 1.278, 8.85], [3.988, 4.243, 13.421], [0.444, 3.66, 6.042], [4.423, 2.023, 8.468], [1.805, 4.212, 6.774], [0.62, 0.262, 8.85], [7.905, 9.708, 15.829], [3.784, 10.035, 8.172], [9.432, 7.019, 6.551], [6.34, 7.835, 7.018], [5.913, 2.897, 12.128], [7.846, 4.614, 11.916], [6.276, 7.668, 10.149], [0.562, 5.023, 16.939], [8.34, 2.939, 5.444], [7.462, 1.465, 7.785], [5.103, 10.321, 13.102], [3.953, 0.46, 10.563], [8.051, 4.765, 13.82], [8.721, 5.838, 11.123], [5.353, 3.395, 13.581], [3.541, 6.37, 7.196], [8.438, 3.956, 7.528], [8.064, 10.492, 10.194], [2.795, 9.296, 5.874], [6.825, 3.537, 10.975], [5.598, 9.187, 6.454], [8.817, 9.153, 12.323], [0.24, 7.899, 6.007], [9.376, 10.235, 11.253], [7.842, 3.138, 22.538], [6.259, 3.204, 18.746], [2.325, 6.683, 20.439], [2.236, 1.918, 15.474], [7.841, 10.139, 22.539], [4.003, 1.384, 23.035], [1.068, 6.923, 18.654], [1.338, 6.633, 24.13], [7.886, 1.386, 24.495], [10.37, 6.635, 22.736], [10.369, 3.135, 22.738], [7.651, 3.173, 20.382], [2.633, 4.884, 24.506], [1.338, 3.133, 24.131], [6.03, 10.066, 18.913], [5.077, 1.475, 17.084], [8.988, 1.355, 20.672], [7.885, 4.886, 24.493], [6.593, 3.133, 24.125], [3.72, 8.379, 20.857], [9.255, 4.884, 23.023], [2.363, 3.157, 20.425], [5.053, 4.955, 19.251], [7.471, 10.08, 20.403], [0.192, 1.384, 24.551], [1.207, 4.928, 20.382], [6.48, 4.847, 20.7], [5.446, 1.383, 24.556], [9.038, 6.588, 18.923], [8.973, 8.409, 20.874], [1.339, 10.133, 24.131], [0.191, 4.885, 24.552], [2.592, 6.637, 22.549], [6.212, 6.652, 18.984], [10.302, 4.944, 18.9], [9.01, 4.854, 20.859], [4.934, 1.287, 19.141], [10.368, 10.133, 22.74], [2.536, 8.548, 14.472], [3.715, 1.435, 20.854], [5.116, 10.134, 22.743], [6.592, 6.633, 24.124], [2.633, 1.387, 24.508], [5.445, 8.383, 24.556], [4.952, 8.32, 19.184], [9.256, 1.384, 23.023], [3.538, 10.17, 18.908], [2.59, 3.138, 22.548], [7.843, 6.638, 22.538], [7.638, 6.611, 20.435], [1.063, 3.04, 18.653], [2.633, 8.386, 24.505], [4.005, 8.383, 23.034], [6.438, 8.368, 20.718], [10.224, 8.381, 19.227], [5.445, 4.884, 24.556], [7.885, 8.385, 24.493], [1.193, 1.493, 20.648], [2.237, 10.194, 20.435], [10.261, 1.528, 19.055], [0.191, 8.382, 24.553], [5.116, 3.134, 22.743], [10.122, 8.745, 16.984], [6.592, 10.132, 24.125], [9.256, 8.384, 23.023], [1.185, 8.394, 20.706], [3.742, 4.837, 20.921], [6.467, 1.411, 20.554], [5.117, 6.633, 22.742], [4.003, 4.883, 23.035], [2.59, 10.14, 22.549], [3.681, 6.514, 19.02], [5.524, 6.902, 15.007], [5.222, 2.253, 14.675], [1.034, 8.219, 12.467], [6.762, 2.808, 16.542], [3.875, 0.392, 15.217], [3.332, 8.819, 11.998], [5.209, 5.204, 16.983], [3.226, 6.092, 15.951], [6.534, 4.314, 14.25], [3.69, 3.235, 18.854], [8.966, 3.306, 18.769], [4.712, 6.553, 16.234], [2.21, 9.063, 13.073], [8.556, 9.678, 18.659], [2.564, 3.702, 16.77], [9.055, 3.633, 14.268], [4.657, 7.858, 17.092], [0.686, 10.203, 19.006], [7.345, 8.465, 13.931], [0.345, 1.983, 13.712], [1.163, 7.115, 16.267], [9.443, 0.995, 17.138]]}, "structure_after_r2SCAN": {"cell_angstrom": [10.5, 10.5, 30.0], "elements": "O O O O O O Si O Si Si Si O O O O O Si Si Si O O O O O O Si Si Si O O O Si O O O O Si O O O O Si O O O O Si Si O O Si Si O O Si O O O O O Si Si Si Si O O O Si O O O Si O O Hf O O Hf O Hf O O O Hf O Hf O O O O Hf O Hf Hf Hf Hf O O O O O O Hf O O O Hf O Hf O O O O Hf O O Hf Hf O O O Hf O O Hf O Hf O O O Hf Hf O O O Hf Hf O O O O Hf O O O O O Pr Pr O O O O O O P P O Pr O O O Pr Pr Pr O", "tags": "1011100110110100010100100110001000010111100100001000111100111110010101012111221222212211122121112112112221111211222212122112211221112212211122211111111111111111111111", "positions_angstrom": [[7.82, 2.604, 10.11], [5.072, 6.774, 6.741], [4.992, 6.689, 10.349], [8.18, 6.263, 13.933], [9.944, 6.262, 12.075], [7.881, 7.636, 6.404], [1.552, 8.604, 6.747], [5.825, 8.968, 10.89], [4.522, 5.226, 9.874], [4.148, 9.952, 6.579], [9.184, 10.071, 16.164], [1.159, 6.557, 10.132], [2.979, 3.093, 6.649], [1.558, 3.383, 12.392], [3.766, 5.393, 8.471], [9.77, 1.144, 8.836], [4.413, 2.364, 6.88], [4.59, 9.826, 11.558], [8.202, 1.289, 9.24], [3.48, 4.522, 10.86], [1.189, 4.68, 8.23], [5.832, 3.13, 6.572], [1.806, 0.115, 12.809], [2.469, 7.542, 7.611], [9.342, 5.638, 5.683], [0.947, 6.741, 11.723], [2.704, 4.434, 12.281], [9.357, 4.074, 6.13], [6.7, 7.83, 8.596], [0.802, 9.751, 7.61], [9.51, 5.047, 9.925], [0.252, 5.694, 9.091], [4.373, 0.968, 6.032], [9.897, 6.681, 8.091], [2.63, 5.498, 6.148], [7.603, 6.91, 10.793], [3.447, 0.871, 9.033], [9.624, 0.947, 12.096], [0.203, 9.867, 10.195], [5.946, 4.412, 9.77], [2.038, 5.922, 12.582], [7.42, 2.819, 6.852], [1.883, 1.278, 8.85], [3.891, 4.184, 13.39], [0.444, 3.66, 6.042], [4.423, 2.023, 8.468], [1.805, 4.212, 6.774], [0.62, 0.262, 8.85], [7.864, 10.046, 15.237], [3.784, 10.035, 8.172], [9.432, 7.019, 6.551], [6.34, 7.835, 7.018], [5.783, 2.952, 11.886], [7.818, 4.586, 11.823], [6.287, 7.627, 10.133], [0.649, 4.893, 16.039], [8.34, 2.939, 5.444], [7.462, 1.465, 7.785], [5.113, 10.085, 13.047], [4.015, 0.489, 10.538], [7.971, 4.727, 13.688], [8.734, 5.815, 11.115], [5.276, 3.323, 13.385], [3.541, 6.37, 7.196], [8.438, 3.956, 7.528], [8.025, 10.481, 10.148], [2.795, 9.296, 5.874], [6.806, 3.562, 10.84], [5.598, 9.187, 6.454], [8.792, 8.939, 12.104], [0.24, 7.899, 6.007], [9.334, 10.154, 11.202], [8.118, 3.15, 21.612], [6.55, 3.181, 17.828], [2.569, 6.702, 19.51], [2.29, 1.818, 15.152], [8.117, 10.151, 21.612], [4.279, 1.397, 22.109], [1.282, 6.92, 17.685], [1.614, 6.646, 23.204], [8.161, 1.399, 23.569], [10.646, 6.648, 21.81], [10.645, 3.147, 21.812], [7.932, 3.179, 19.469], [2.908, 4.896, 23.58], [1.614, 3.146, 23.205], [6.307, 10.046, 18.18], [5.548, 1.158, 16.422], [9.299, 1.386, 19.827], [8.161, 4.898, 23.567], [6.868, 3.145, 23.199], [3.979, 8.453, 19.936], [9.531, 4.897, 22.096], [2.628, 3.173, 19.518], [5.326, 4.96, 18.314], [7.762, 10.083, 19.559], [0.468, 1.396, 23.625], [1.479, 4.962, 19.468], [6.756, 4.859, 19.762], [5.721, 1.395, 23.63], [9.291, 6.617, 17.986], [9.254, 8.444, 19.919], [1.614, 10.145, 23.205], [0.467, 4.897, 23.626], [2.867, 6.65, 21.623], [6.496, 6.657, 18.03], [10.525, 4.914, 18.017], [9.292, 4.845, 19.904], [5.27, 1.343, 18.341], [10.644, 10.146, 21.813], [2.55, 8.741, 14.235], [3.961, 1.42, 19.956], [5.392, 10.146, 21.817], [6.868, 6.645, 23.198], [2.908, 1.399, 23.581], [5.721, 8.395, 23.63], [5.253, 8.314, 18.317], [9.531, 1.396, 22.097], [3.797, 10.205, 17.899], [2.866, 3.151, 21.622], [8.118, 6.65, 21.612], [7.904, 6.614, 19.499], [1.307, 3.076, 17.836], [2.909, 8.398, 23.578], [4.28, 8.396, 22.107], [6.732, 8.315, 19.848], [10.503, 8.407, 18.29], [5.721, 4.896, 23.63], [8.16, 8.398, 23.566], [1.466, 1.465, 19.732], [2.545, 10.188, 19.48], [10.561, 1.495, 18.204], [0.467, 8.395, 23.627], [5.392, 3.146, 21.817], [10.158, 8.769, 16.04], [6.868, 10.145, 23.199], [9.532, 8.396, 22.096], [1.442, 8.409, 19.754], [4.018, 4.829, 19.984], [6.779, 1.445, 19.73], [5.392, 6.645, 21.815], [4.279, 4.896, 22.108], [2.866, 10.152, 21.622], [3.967, 6.569, 18.159], [5.358, 6.839, 14.044], [5.178, 2.049, 14.266], [0.985, 8.222, 12.393], [7.362, 2.248, 15.738], [3.91, 0.215, 15.168], [3.252, 8.835, 11.749], [5.185, 5.33, 16.143], [3.177, 6.308, 15.308], [6.495, 4.168, 14.079], [3.972, 3.224, 17.945], [9.221, 3.207, 17.836], [4.7, 6.639, 15.403], [2.167, 9.174, 12.827], [8.938, 10.032, 17.817], [2.787, 3.844, 15.972], [8.942, 3.554, 14.143], [4.944, 7.985, 16.173], [1.027, 10.199, 18.006], [7.153, 8.468, 13.632], [0.338, 1.967, 13.695], [0.987, 6.996, 15.262], [9.828, 1.086, 16.015]]}, "notes_on_the_results": {"known_limit": "Where our DFT code holds a lanthanide's 4f shell in the core, it uses pslibrary's PAW files with an added f projector. That projector was set by agreement with VASP, so a repeat in VASP isn't wholly independent. "}, "run_times": ["melt and quench of 2 cells with the learned potential PET-MAD, 64 runs (166 atoms): 2,110 to 5,185 s each on 4 vCPUs (AMD EPYC, Intel Xeon).", "r²SCAN relaxation in our DFT code, 127 runs (166 atoms): 153 to 1,042 s each on 16 vCPUs (AMD EPYC, Intel Xeon).", "HSE06 single point in our DFT code, 4 runs (166 atoms): 473 to 722 s each on 16 vCPUs (AMD EPYC)."]}